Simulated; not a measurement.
{"material": "amorphous Si₄₂Al₃₈B₂₀ oxide", "family": "silicate glasses and oxynitrides", "design": {"base": "Si", "second": "Al", "second_percent": 38, "third": "B", "third_percent": 20, "fourth": null, "fourth_percent": 0, "nitrogen": 0}, "nominal_atomic_percent": {"Al": 14.02, "B": 7.38, "O": 63.1, "Si": 15.5}, "method": "One cell of this glass, which learned potentials quenched from the melt and DFT then relaxed. One cell's values scatter about the glass's. Springs kept the hot anions from pairing. So fast a quench leaves more disorder than a real glass has, and the composition may really crystallise or unmix. VASP then calculated the cells in r²SCAN+rVV10 at one k-point, without spin. A cell counts as relaxed if no force is over 0.15 eV/Å. A learned potential proposes how the ions follow a strain or a field, and directions in which it slides are pinned. That can leave one cell's modulus a fifth too high. The moduli are Voigt's averages, an upper bound. Neighbours are counted within 1.32 times the cation's usual distance to its three nearest anions, and their means are over the cations. The mean bond length averages each kind of bond's median. The formation energy is from the elements' crystals and molecules, whose runs had their own cutoff and k-meshes, with no correction. The electrons' responses are plain r²SCAN's. The spectrum is of independent electrons on a finer mesh, with the empty bands raised by HSE06's shift. Tauc's line is fitted where α is 30,000 to 200,000 per cm, and no gap is given where it ends well below the cells' lowest transitions. The index is at 633 nm, from ε∞ in a finite field, with that spectrum's dispersion.", "check_against_measurements": {"summary": "Against measurements on dense films and bulk glasses of oxides and oxynitrides, this method's mean error, and its root-mean-square error in a change, were: density 1% low and 5% (45 cases); Young's modulus 18% low and 21% (29 cases); index 1% high and 3% (34 cases); dielectric constant κ 3% low and 37% (76 cases); Tauc gap 13% low and 23% (31 cases, and 1 with no value). Over amorphous materials of all sorts, they were 1% high and 2% for 50 bond lengths, and 1% high and 13% for 53 coordination numbers. No formation energy or thermal conductivity was compared.", "properties": {"density": {"bar": "met", "least_change_taken_as_resolved": "12%"}, "Young's modulus": {"bar": "missed, with an error in a change of 21% (23% among films), against a bar of 11% and 64% for predicting no change", "least_change_taken_as_resolved": "26%"}, "refractive index": {"bar": "missed, with an error in a change of 4.1% among films, against a bar of 3.5% and 19% for predicting no change", "least_change_taken_as_resolved": "7%"}, "dielectric constant κ": {"bar": "missed, with an error in a change of 37% (45% among films), against a bar of 15% and 90% for predicting no change", "least_change_taken_as_resolved": "57%"}, "Tauc gap": {"bar": "missed, with an error in a change of 23%, against a bar of 9% and 39% for predicting no change", "least_change_taken_as_resolved": "26%"}, "mean bond length": {"bar": "missed, with an error in a change of 2.7% among films, against a bar of 2% and 22% for predicting no change", "least_change_taken_as_resolved": "4%"}, "mean coordination number": {"bar": "missed, with an error in a change of 13% (15% among films), against a bar of 10% and 69% for predicting no change", "least_change_taken_as_resolved": "17%"}}}, "atoms_in_the_cell": {"Al": 14, "B": 8, "O": 65, "Si": 16}, "density_g_per_cm3": 2.292, "youngs_modulus_gpa": 71.318, "mean_coordination": 3.947, "mean_bond_length_angstrom": 1.652, "formation_energy_ev_per_atom": -2.925, "static_dielectric_constant": 4.58, "refractive_index": 1.502, "tauc_gap_ev": 6.698, "bulk_modulus_gpa": 51.784, "shear_modulus_gpa": 28.068, "electronic_dielectric_constant": 2.23, "hse06_gap_between_levels_at_gamma_ev": 6.167, "failures": [], "structure_from_the_learned_potential": {"cubic_cell_side_angstrom": 11.246, "positions_angstrom": {"Al": [[2.339, 11.188, 7.367], [5.943, 4.07, 9.419], [1.806, 4.823, 1.733], [6.619, 7.178, 8.873], [1.428, 0.273, 4.38], [4.377, 8.548, 7.646], [10.835, 5.958, 0.251], [11.244, 0.363, 10.764], [2.065, 4.687, 5.244], [11.065, 9.563, 6.708], [8.659, 8.348, 2.361], [8.176, 3.813, 11.124], [10.7, 6.508, 5.637], [5.707, 11.113, 5.662]], "B": [[10.213, 1.942, 4.174], [6.328, 8.405, 6.21], [9.673, 1.506, 0.603], [1.94, 5.032, 9.95], [8.596, 8.004, 5.156], [4.482, 9.547, 0.673], [4.032, 6.062, 9.021], [1.285, 8.703, 4.908]], "O": [[10.009, 3.171, 3.557], [2.471, 0.862, 5.735], [2.203, 8.363, 3.997], [7.277, 0.247, 6.149], [0.561, 11.233, 7.398], [0.522, 7.922, 5.739], [8.533, 9.763, 1.431], [5.394, 9.449, 6.294], [4.424, 10.356, 10.824], [9.178, 8.28, 3.943], [1.322, 5.143, 11.17], [8.785, 2.494, 0.723], [5.107, 5.808, 1.19], [9.215, 7.269, 6.093], [6.134, 3.636, 11.137], [11.153, 7.346, 10.52], [7.575, 5.012, 1.208], [0.969, 10.013, 5.183], [2.881, 3.49, 6.23], [5.659, 8.831, 9.032], [9.497, 5.06, 10.569], [3.048, 3.601, 1.714], [1.219, 4.644, 8.863], [5.565, 3.578, 2.512], [4.746, 8.204, 0.529], [6.017, 7.433, 7.114], [9.328, 0.363, 11.012], [11.246, 1.47, 9.452], [3.818, 2.542, 4.107], [0.181, 1.386, 4.181], [10.002, 4.673, 7.945], [0.327, 2.702, 7.209], [5.426, 5.727, 9.063], [0.637, 5.19, 6.318], [4.416, 9.957, 1.938], [11.134, 4.946, 1.767], [10.972, 1.418, 0.925], [4.419, 1.311, 1.909], [9.596, 10.203, 6.046], [3.046, 6.032, 4.847], [4.551, 7.458, 3.202], [10.347, 5.721, 4.157], [7.291, 8.467, 5.283], [3.07, 1.145, 8.398], [9.448, 1.162, 7.412], [1.256, 4.244, 3.701], [5.124, 2.867, 8.601], [3.598, 7.104, 8.342], [7.014, 10.45, 10.631], [3.068, 9.669, 7.469], [7.758, 4.003, 9.332], [2.363, 6.384, 2.251], [8.175, 6.467, 8.465], [4.979, 11.208, 4.132], [7.101, 7.009, 10.651], [6.941, 7.469, 1.975], [11.033, 8.748, 8.241], [9.246, 9.154, 10.145], [4.792, 1.416, 6.454], [0.445, 9.986, 10.533], [9.141, 1.36, 4.783], [2.484, 0.015, 3.082], [5.549, 0.221, 8.692], [3.289, 5.225, 9.823], [9.267, 7.025, 1.231]], "Si": [[5.249, 7.313, 1.777], [4.617, 1.441, 8.176], [3.486, 2.146, 5.623], [4.056, 0.008, 2.826], [8.898, 5.186, 8.974], [8.513, 10.182, 11.134], [10.904, 4.486, 3.346], [0.289, 4.249, 7.635], [10.976, 1.336, 7.894], [3.009, 7.001, 3.577], [8.858, 0.384, 6.067], [4.125, 2.762, 2.53], [5.955, 4.466, 1.267], [10.845, 8.771, 9.828], [7.774, 6.626, 0.752], [5.67, 10.28, 9.781]]}}, "structure_relaxed_by_dft": {"cubic_cell_side_angstrom": 11.228, "positions_angstrom": {"Al": [[2.326, 11.178, 7.354], [5.936, 4.075, 9.399], [1.795, 4.808, 1.733], [6.611, 7.176, 8.858], [1.421, 0.275, 4.376], [4.365, 8.536, 7.639], [10.817, 5.95, 0.258], [0.001, 0.376, 10.754], [2.06, 4.675, 5.232], [11.051, 9.549, 6.7], [8.657, 8.337, 2.361], [8.162, 3.814, 11.097], [10.684, 6.492, 5.634], [5.676, 11.088, 5.655]], "B": [[10.179, 1.929, 4.167], [6.311, 8.384, 6.19], [9.668, 1.521, 0.616], [1.936, 5.015, 9.941], [8.59, 7.993, 5.15], [4.465, 9.52, 0.657], [4.025, 6.065, 9.023], [1.291, 8.685, 4.901]], "O": [[9.97, 3.154, 3.538], [2.456, 0.865, 5.727], [2.209, 8.35, 3.989], [7.245, 0.238, 6.144], [0.552, 11.218, 7.387], [0.523, 7.9, 5.725], [8.538, 9.75, 1.431], [5.369, 9.427, 6.275], [4.408, 10.335, 10.791], [9.183, 8.266, 3.941], [1.308, 5.124, 11.158], [8.771, 2.5, 0.719], [5.105, 5.791, 1.204], [9.201, 7.252, 6.095], [6.131, 3.631, 11.113], [11.148, 7.333, 10.507], [7.57, 5.005, 1.211], [0.97, 9.996, 5.183], [2.879, 3.488, 6.225], [5.662, 8.822, 9.011], [9.479, 5.063, 10.555], [3.054, 3.603, 1.704], [1.227, 4.624, 8.847], [5.578, 3.548, 2.512], [4.741, 8.177, 0.514], [6.002, 7.413, 7.097], [9.33, 0.364, 11.003], [11.214, 1.486, 9.441], [3.805, 2.533, 4.095], [0.171, 1.38, 4.182], [9.995, 4.673, 7.937], [0.318, 2.694, 7.182], [5.422, 5.732, 9.056], [0.642, 5.181, 6.304], [4.4, 9.928, 1.927], [11.107, 4.936, 1.768], [10.973, 1.431, 0.937], [4.404, 1.299, 1.893], [9.571, 10.175, 6.052], [3.048, 6.011, 4.83], [4.553, 7.446, 3.2], [10.325, 5.7, 4.161], [7.281, 8.458, 5.267], [3.059, 1.154, 8.379], [9.416, 1.159, 7.406], [1.248, 4.226, 3.692], [5.118, 2.876, 8.574], [3.583, 7.104, 8.339], [7.005, 10.442, 10.623], [3.065, 9.665, 7.453], [7.743, 4.014, 9.306], [2.348, 6.373, 2.243], [8.176, 6.488, 8.454], [4.962, 11.182, 4.119], [7.093, 6.999, 10.634], [6.938, 7.468, 1.97], [11.031, 8.728, 8.225], [9.24, 9.142, 10.121], [4.779, 1.404, 6.439], [0.452, 9.979, 10.525], [9.108, 1.343, 4.778], [2.465, 0.006, 3.072], [5.542, 0.23, 8.677], [3.285, 5.226, 9.827], [9.268, 7.013, 1.235]], "Si": [[5.25, 7.303, 1.773], [4.608, 1.448, 8.16], [3.477, 2.143, 5.612], [4.04, 11.223, 2.812], [8.888, 5.197, 8.959], [8.509, 10.17, 11.115], [10.874, 4.466, 3.34], [0.294, 4.241, 7.62], [10.948, 1.336, 7.881], [3.009, 6.989, 3.563], [8.826, 0.373, 6.065], [4.125, 2.752, 2.52], [5.953, 4.451, 1.272], [10.842, 8.758, 9.815], [7.773, 6.617, 0.748], [5.667, 10.269, 9.765]]}}, "run_times": ["melt and quench on the learned potential PET-MAD-S 1.6 (with VASP's single points, to correct its pressure), 6 runs (100 to 103 atoms): 7,105 to 9,370 s each on 4 vCPUs (AMD EPYC).", "r²SCAN+rVV10 relaxation in VASP, 6 runs (100 to 103 atoms): 163 to 798 s each on 16 vCPUs (AMD EPYC).", "r²SCAN response to a field in VASP, 4 runs (100 to 103 atoms): 903 to 1,443 s each on 16 vCPUs (AMD EPYC).", "r²SCAN response to a field in VASP (again, by damped steps, as the Born charges had missed their sum rule), 3 runs (103 atoms): 1,242 to 2,141 s each on 16 vCPUs (AMD EPYC, Intel Xeon).", "r²SCAN+rVV10 force constants in VASP, 4 runs (100 to 103 atoms): 619 to 749 s each on 16 vCPUs (AMD EPYC, Intel Xeon).", "r²SCAN+rVV10 elastic constants in VASP, 6 runs (100 to 103 atoms): 841 to 1,292 s each on 16 vCPUs (AMD EPYC, Intel Xeon).", "HSE06 levels in VASP, 4 runs (100 to 103 atoms): 108 to 157 s each on 16 vCPUs (AMD EPYC).", "r²SCAN optical spectrum in VASP, 4 runs (100 to 103 atoms): 651 to 762 s each on 16 vCPUs (AMD EPYC)."]}